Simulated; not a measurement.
{"formula": "Ac2CuGaO6", "space_group": "P4/mmm", "property": "refractive index and optical absorption", "method": {"name": "r²SCAN by independent particles, moved to HSE06's gap, without excitons, local fields, phonons or spin–orbit coupling", "program": "dft", "known_error": "We have no test on magnets, and in our tests on 54 other crystals with direct gaps over 1.2 eV, it missed the refractive index measured below the gap by 3% on average."}, "notes": ["The onsets share the error of HSE06's gap. In our tests on nine magnetic oxides of copper, HSE06's gap was always wider than the measured one, by 1.4 eV on average.", "The remaining notes are on the crystal's structure and ground state.", "r²SCAN can choose the wrong magnetic order, or give one to a crystal that really has none."], "caution": "Some of these results are doubtful; see the notes after them.", "structure": {"cell": {"a": 3.933, "c": 7.851}, "sites": [["Cu", "1a", 0, 0, 0], ["Ga", "1b", 0, 0, 0.5], ["Ac", "2h", 0.5, 0.5, 0.2458], ["O", "2e", 0, 0.5, 0.5], ["O", "2f", 0, 0.5, 0], ["O", "2g", 0, 0, 0.2485]], "relaxed_in": "r²SCAN", "starting_structure": "a calculated one from the Alexandria database"}, "values": {"refractive_index_at_long_wavelengths": 2.7, "electronic_permittivity": 7.3, "refractive_index_at_589_nm": 3.77, "refractive_index_at_589_nm_by_polarisation": {"across c": 4.2, "along c": 2.69}, "birefringence_at_long_wavelengths": 0.44, "birefringence_at_589_nm": 1.516, "abbe_number": null, "onset_of_direct_absorption_at_1_per_μm_eV": 2.26, "onset_above_band_gap_eV": 0.3, "onset_of_direct_absorption_at_10_per_μm_eV": 2.27, "direct_absorption_at_589_nm_per_μm": 0, "efficiency_of_an_ideal_solar_cell_0.5_μm_thick_by_direct_absorption_percent": 14.6}, "ground_state": {"method": "r²SCAN", "program": "dft", "energy_above_hull_meV_per_atom": 8, "magnetic_order": "antiferromagnetic"}, "notes_on_the_results": {"notes": ["Every transition is moved up by 1.32 eV, which makes the least direct gap 2.26 eV, as in HSE06. The band gap in HSE06 is 1.95 eV, and without phonons nothing is absorbed between the two.", "The transition across r²SCAN's least direct gap is allowed: its Kane energy 2|p|²/m is 1.61 eV, as a mean over polarisations (2.4 across c and 0.00 along c). That is summed over the 2 transitions within about 0.03 eV of the lowest.", "Some polarisation reaches 1 per μm at 2.26 eV, and at 2.38 eV all of them do, a spread of 0.13 eV. By axis, it is first reached at 2.26 eV across c and 2.38 eV along c.", "Up to 9 eV, the mean ε₂, smoothed by 0.1 eV, has peaks of 23 at 2.5 eV and 5.0 at 3.4 eV.", "The mean index doesn't rise from 656 nm to 486, where it is 3.32 and 2.56, so it has no Abbe number.", "Sunlight (AM1.5G) offers 15.7 mA/cm² above the band gap of 1.95 eV, of which a film 500 nm thick on a mirror, with no reflection at its front, absorbs 9.7 by direct transitions. With only the radiative loss of a perfect absorber with that gap, a film's efficiency would be 14.6%. With so indirect a gap a real film also absorbs with a phonon's help, as silicon does, and could be far more efficient. That is as uncertain as the absorption near the edge.", "The shift exceeds the gap that it corrects, so the strength of the absorption near the edge is uncertain. Where that absorption is strong, the index is uncertain too, even at long wavelengths. In a magnet one shift for all transitions is crude, and those within an ion's own shell, which colour many such crystals, are missing.", "The remaining notes are on the crystal's structure and ground state.", "Without a U, the gap in r²SCAN of a compound with moments on an open d shell can be several times too narrow."]}, "run_times": {"this_property": ["HSE06 single point with band energies (20 atoms, 32 k-points, bands at 3 k-points, spin-polarised): 48 s on 32 vCPUs (Intel Xeon).", "r²SCAN single point with independent-particle optics (20 atoms, 150 k-points, 103 empty bands, k·p interpolation between the k-points, spin-polarised): 48 min on 4 vCPUs (Intel Xeon).", "r²SCAN single point with independent-particle optics (20 atoms, 150 k-points, 1 k-point for the optics, 74 empty bands, spin-polarised): 32 s on 16 vCPUs (Intel Xeon).", "Together these used 3.8 vCPU-hours."]}}